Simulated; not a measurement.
{"step": "AlCl* + H* → Al* + HCl*", "face": "γ-TiAl(110)", "about": "Part of a network of reactions for the thermal atomic layer deposition of TiAl on itself. The slab was cut from the crystal at rev-vdW-DF2's lattice (a = 2.808, c = 4.064 Å), and is 8.4 Å thick, with its lowest 57% of atoms held and Al outermost. Its indices are those of the usual four-atom cell, whose a is √2 times that one. In rev-vdW-DF2 it had the lowest surface energy, by only 1 to 3%, of 8 endings of 5 low-index faces that aren't polar, each in its smallest cell, at chemical potentials midway between those of the film's equilibria with its two neighbouring solids. In rev-vdW-DF2's tests of this slab with Cl, CO and an adatom, a finer k-mesh than the energies' moved an energy of adsorption by up to 0.02 eV (1.3%), a wider cell (where the site was the same) by 0.02 eV (1.4%), and more held layers by 0.09 eV (6.0%), where the percentages are of those energies' mean size. The film is taken to be this form of the crystal, though it may grow in another, or be amorphous. The clean slab has no moment in rev-vdW-DF2, but r²SCAN+rVV10 has a magnetic state that is 5 meV an atom lower, which isn't used.", "method": "Plane-wave PAW DFT in our DFT code. rev-vdW-DF2 made the structures and vibrations, from starts that learned potentials proposed, and r²SCAN+rVV10, optB88-vdW and RPBE are single points on those structures. optB88-vdW is close kin to rev-vdW-DF2, so their agreement shows little, and RPBE has no dispersion, so it binds large fragments too weakly. A star marks what is adsorbed. Each fragment is alone in its cell on a clean face, where a film that grows is crowded and rough. Energies are electronic, with no zero-point energy unless they say so. The slab is Al48Ti36, with its lowest 48 atoms held, in a cell of 1.37 nm² by 25 Å, with a dipole correction. Its k-mesh is 2×2 shifted for structures and 3×3 for energies, which are extrapolated from a Gaussian smearing of 0.2 eV. Each energy had a search for lower electronic states. rev-vdW-DF2's also tested for a magnet, and the other methods have spin only where it found one. Wavenumbers are with the slab held still, so by the reduced mass the stretch of a bond to one of its atoms is too low, by up to about half where that atom is much the lighter. Reactants and products are each at their lowest found, and apart, from runs that aren't among those timed here. Atoms count as bonded within 1.22 times the sum of their covalent radii plus 0.1 Å, and hollows of different stacking aren't told apart.", "search": "The learned potential PET-MAD began 18 scans and 40 guesses with the bonds half made, and refined the lowest, which it also tried at 24 other places. Another learned potential climbed from 32 copies of the lowest tops. DFT tried 3 of the lowest paths, and a lower one may exist. Moves between sites and conformers are taken to be faster than the step. One calculator jumped between all these structures, which is the likely cause of any warning on its trajectory's energy.", "known_errors": ["Against 15 barriers of small molecules on Ru, Rh, Ir and NiAl, derived from measurements (three are those of functionals that match molecular beams, one of them RPBE), the mean absolute error was 0.41 eV (46% of the mean size) in rev-vdW-DF2, 0.50 (55%) in r²SCAN+rVV10, 0.35 (39%) in optB88-vdW and 0.16 (18%) in RPBE. On average rev-vdW-DF2 put the 7 from the gas 0.56 eV (77%) too low, the 5 splittings on the surface 0.29 eV (31%) too low and the 3 recombinations 0.28 eV (22%) too high. In rev-vdW-DF2, 29 differences between them of over 0.2 eV (0.87 on average) were 58% off, and 86% had the right sign. So rev-vdW-DF2 missed our pass mark (0.2 eV and 25%, with differences under 50% off and 85% right in sign). RPBE met it. Trends between faces are barely tested. No measured case had a halogen, a precursor or a large ligand, or was on Mo or a silicide.", "In all 26 whole reactions that were checked against tabulated enthalpies (of metal halides, carbonyls and RuO₄), all four methods put the way from the gaseous precursor to the film too far uphill, by a mean 1.6 to 1.9 eV a molecule (47% to 57% of the mean size). Their spread doesn't show this error, and how it's shared among the steps is unknown.", "A random 162 steps were searched again on PET-MAD alone, about three times as hard and from another seed. In rev-vdW-DF2 its top was over 0.1 eV lower (about 14% of a typical barrier) in 24, and that much higher in 11. Only 10 of the lower ones were converged saddles that lead to the products, and those were at most 0.5 eV lower.", "As a test of the program alone, VASP made r²SCAN+rVV10 single points on the same structures for 1099 steps of smaller fragments without spin. Its barriers differed from our DFT code's by a mean 0.004 eV (0.6% of their mean size), and by at most 0.03."], "outcome": "The top is a saddle that was converged on DFT's forces, with a negative curvature along its mode. DFT relaxations from its two sides gave the structures before and after it. Those could stop at 0.05 eV/Å, so either may be a shelf and no true minimum.", "top_above_the_reactants_eV": {"rev-vdW-DF2": 2.63, "r²SCAN+rVV10": 2.88, "optB88-vdW": 2.71, "RPBE": 2.63, "range": "0.25 eV, 9% of their mean size (0.25 eV without RPBE)"}, "reaction_energy_eV": {"rev-vdW-DF2": 2.49, "r²SCAN+rVV10": 2.75, "optB88-vdW": 2.52, "RPBE": 2.36, "range": "0.39 eV, 15% of their mean size (0.26 eV without RPBE)", "signs": "agree"}, "rates": {"about": "By transition-state theory, at kT/h over the highest in free energy of the top and the two sides, with no tunnelling, diffusion or count of equivalent paths. Where two fragments meet, a constant is per site, and is to be multiplied by both coverages. The adsorbate's atoms vibrate harmonically on a rigid slab, with imaginary modes and those under 50 cm⁻¹ raised to that, which understates the entropy of what is loosely bound.", "°C": [200, 300, 400], "forward": {"rev-vdW-DF2_zero_point_change_to_the_top_eV": -0.09, "rev-vdW-DF2_prefactor_over_the_top_at_300_°C_per_s": "1.4e+13", "log10_rate_constant_per_s": {"rev-vdW-DF2": [-14.0, -9.2, -5.8], "r²SCAN+rVV10": [-16.7, -11.4, -7.7], "optB88-vdW": [-14.8, -9.8, -6.4], "RPBE": [-14.0, -9.2, -5.8], "range": [2.7, 2.2, 1.9], "range_without_RPBE": [2.7, 2.2, 1.9]}}, "backward": {"rev-vdW-DF2_zero_point_change_to_the_top_eV": -0.07, "rev-vdW-DF2_prefactor_over_the_top_at_300_°C_per_s": "7.6e+11", "log10_rate_constant_per_s": {"rev-vdW-DF2": [11.1, 11.2, 11.3], "r²SCAN+rVV10": [11.2, 11.3, 11.4], "optB88-vdW": [10.7, 10.9, 11.0], "RPBE": [9.8, 10.1, 10.4], "range": [1.4, 1.2, 1.0], "range_without_RPBE": [0.5, 0.4, 0.4]}}}, "in_rev-vdW-DF2": {"apart": {"AlCl*": "Al to 4 Al and 1 Ti", "H*": "H to 1 Al and 2 Ti", "Al*": "Al to 4 Al and 1 Ti", "HCl*": "no bond to the slab"}, "along_the_path": {"before": {"eV_against_the_top_on_the_structures_mesh": -2.11, "parting_Al1–Cl2_Å": 2.13, "forming_Cl2–H3_Å": 4.33, "bonded": "Al to 4 Al and 1 Ti; H to 2 Al and 1 Ti"}, "top": {"eV_against_the_top_on_the_structures_mesh": 0.0, "parting_Al1–Cl2_Å": 2.65, "forming_Cl2–H3_Å": 1.45, "bonded": "Al to 4 Al and 1 Ti"}, "after": {"eV_against_the_top_on_the_structures_mesh": -0.16, "parting_Al1–Cl2_Å": 4.6, "forming_Cl2–H3_Å": 1.33, "bonded": "Al to 4 Al and 1 Ti"}}, "at_the_top": {"bonds_to_the_slab_Å": {"Al1–Ti(s)": [2.59], "Al1–Al(s)": [2.75, 2.81, 2.82, 2.84]}, "own_bonds_Å": {"Al1–Cl2": 2.65, "Cl2–H3": 1.45}, "bader_charge_e": -0.32, "bader_charges_e": {"Al1": 0.01, "Cl2": -0.49, "H3": 0.16}, "work_function_eV": {"clean": 4.29, "with_it": 4.26}, "d_band_centre_of_the_bonded_atoms_when_clean_eV": 1.13, "largest_move_of_a_slab_atom_Å": 0.16, "wavenumbers_cm-1": "221i 44 56 89 187 219 355 511 977", "structure_Å": "Al1 0.00 0.00 1.12; Cl2 -0.40 -1.99 2.82; H3 -0.83 -2.55 1.56; Ti(s) -0.03 0.11 -1.46; Al(s) -2.20 -1.28 -0.06; Al(s) 2.16 -1.27 -0.01; Al(s) -2.15 1.50 0.02; Al(s) 2.11 1.51 0.01"}}, "run_times": ["a search for a fragment's poses with the learned potential PET-MAD (86 atoms): 231 s on 16 vCPUs (Intel Xeon).", "a search for a step's saddles with the learned potential PET-MAD (87 atoms): 1,509 s on 16 vCPUs (Intel Xeon).", "rev-vdW-DF2 search for a saddle and its ends in our DFT code, with the learned potential PET-MAD choosing the steps, 2 runs (87 atoms): 757 to 933 s each on 16 vCPUs (Intel Xeon).", "rev-vdW-DF2 relaxation of a slab in our DFT code (84 atoms): 24 s on 16 vCPUs (AMD EPYC).", "rev-vdW-DF2 single point on a slab in our DFT code, with a search for lower electronic states, 3 runs (84 to 87 atoms): 22 to 375 s each on 16 vCPUs (AMD EPYC).", "r²SCAN+rVV10 single point on a slab in our DFT code, with a search for lower electronic states, 2 runs (84 to 87 atoms): 85 to 229 s each on 16 vCPUs (AMD EPYC, Intel Xeon).", "optB88-vdW single point on a slab in our DFT code, with a search for lower electronic states, 2 runs (84 to 87 atoms): 35 to 145 s each on 16 vCPUs (AMD EPYC, Intel Xeon).", "RPBE single point on a slab in our DFT code, with a search for lower electronic states, 2 runs (84 to 87 atoms): 26 to 95 s each on 16 vCPUs (AMD EPYC, Intel Xeon).", "searches for saddles and their ends with a learned potential, and not DFT (87 atoms): 14 s on one shared H100.", "rev-vdW-DF2 force constants of an adsorbate by finite differences in our DFT code (87 atoms): 219 s on 16 vCPUs (AMD EPYC)."]}